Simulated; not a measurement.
{"formula": "TbNi4Au", "space_group": "F-43m", "property": "surface energy and work function", "of": {"face": "(1 1 0)", "terminations": ["2 Ni, with TbNi2Au at 1.22 Å beneath it as cut", "TbNi2Au, with 2 Ni at 1.22 Å beneath it as cut"]}, "method": {"name": "r²SCAN on a slab", "program": "our DFT code", "known_error": "In our r²SCAN tests on four faces of Fe and Ni, work functions were 0.25 to 1.0 eV too low, and Fe's mean surface energy matched measurement; other magnets' are untested."}, "notes": ["The slab was started in the crystal's magnetic order, and no other was tried at the face.", "The surface stress is rough: in our test on one face of a metal, it went from 0.8 to 1.9 N/m with the mesh and the thickness.", "The moments are sizes, for each element's outermost atoms, however deep those lie. Each is within a sphere whose radius is about 0.4 of its atom's shortest bond, so a change in that bond at the face changes the value by that alone.", "The cut breaks 20.7 Ni–Au (2.87 Å), 20.7 Tb–Ni (2.87 Å), 17.7 Ni–Ni (2.43 to 2.47 Å) and 5.9 Tb–Au (3.00 Å) bonds per nm², for the two new faces together.", "The slab's two sides differ, so its energy and stress are their means, and any pair of numbers is in the order of the terminations.", "The slab is bare and stoichiometric. A learned potential (PET-OMat) chose its cut and starting positions, from which r²SCAN relaxed it, with its middle held. A reconstruction may have been missed, and no other thickness was tried.", "The values leave out spin–orbit coupling.", "The remaining notes are on the crystal's structure and ground state.", "Tb is calculated as trivalent, with its 4f electrons held in the core, so their moment and levels are left out. Its PAW file is pslibrary's, regenerated with an added f projector that was set by agreement with VASP.", "The ground state's values with spin–orbit coupling are our DFT code's without it, plus the changes that VASP finds in r²SCAN, since our DFT code can't add it with our PAW files that hold 4f electrons in the core."], "caution": "The crystal's structure or ground state is in some doubt; see the notes after the results.", "values": {"mean_surface_energy_J_per_m2": 1.87, "work_function_eV": [4.14, 3.68], "mean_tensile_surface_stress_averaged_over_directions_N_per_m": 1.8, "outer_atoms_move_out_from_slab_middle_A": [{"Ni": {"least": -0.25, "greatest": -0.14}}, {"Au": -0.19, "Tb": 0.0, "Ni": -0.12}], "moment_within_spheres_of_topmost_atoms_μB": [{"Ni": 0.59}, {"Ni": 0.66}], "their_moment_within_spheres_in_the_crystal_μB": [{"Ni": 0.42}, {"Ni": 0.42}]}, "structure": {"cell": {"a": 6.924}, "sites": [["Tb", "4a", 0, 0, 0], ["Ni", "16e", 0.6241, 0.6241, 0.6241], ["Au", "4c", 0.25, 0.25, 0.25]], "relaxed_in": "r²SCAN", "starting_structure": "a calculated one from the Materials Project", "slab": {"atoms": 30, "thickness_A": 12.2, "surface_cell": {"a": 4.9, "b": 6.92, "gamma": 90.0}}}, "ground_state": {"method": "r²SCAN", "program": "our DFT code", "energy_above_hull_meV_per_atom": 27, "magnetic_order_without_4f_moments": "ferromagnetic"}, "notes_on_the_results": {"notes": ["Another cut of this face gives 1.89 J/m².", "The remaining notes are on the crystal's structure and ground state.", "Learned potentials relaxed some other structures of this formula and put them higher, and DFT didn't calculate them, so one may still be lower.", "DFT often gives a metal weak moments, outside its 4f shells, that the real one lacks, so this one's may not be real. In the real crystal, ordered 4f spins can induce such weak moments, and set their order."]}, "run_times": {"this_property": ["The learned potential PET-OMat, first guess at the structure, which DFT may not use (6 atoms): 12 s on 4 vCPUs (AMD EPYC).", "The learned potential PET-OMat, screening and relaxations of candidate slabs, 3 runs (at most 96 atoms): from 46 s (1 face) to 2.2 min (7 faces) on 16 vCPUs (AMD EPYC), summing to 4.0 min.", "Our DFT code, r²SCAN relaxation in a fixed cell, 6 runs (spin-polarised, cell with vacuum): from 29 s (18 atoms, 64 k-points, 4 steps) to 3.3 min (30 atoms, 48 k-points, 4 steps) on 16 vCPUs (AMD EPYC), summing to 10 min.", "Our DFT code, r²SCAN single point, 8 runs (spin-polarised): from 26 s (18 atoms, 144 k-points, cell with vacuum) to 3.5 min (30 atoms, 96 k-points, cell with vacuum) on 16 vCPUs (AMD EPYC), summing to 16 min.", "Our DFT code, r²SCAN single point, 2 runs (6 atoms, spin-polarised): 5.1 min (2,448 k-points) and 5.7 min (2,736 k-points) on 4 vCPUs (AMD EPYC).", "Together these used 8.8 vCPU-hours.", "These runs were for 6 cuts of its faces together."]}}